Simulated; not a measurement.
{"formula": "MgCuAg2", "space_group": "Fm-3m", "property": "plasma frequency and Fermi velocity", "method": {"name": "r²SCAN", "program": "The DFT code and BoltzTraP2 26.3.1", "known_error": "In our tests on 28 metals, its plasma frequencies missed the measured ones by 13% in the median and were mostly too high, most of all in the magnets Fe and FeSn, at 1.7 and 2.6 times the measured."}, "notes": ["BoltzTraP2 interpolated the bands from 120 irreducible k-points. The sums over the Fermi surface are at 300 K, without spin–orbit coupling. The plasma frequency is Drude's, unscreened. All electrons are taken to have one mean free path λ, which isn't calculated. Correlations that make electrons heavier are left out."], "values": {"plasma_frequency_eV": 8.95, "rms_fermi_velocity_1e5_m_per_s": 12.9, "resistivity_times_mean_free_path_1e-16_ohm_m2": 8.04}, "structure": {"cell": {"a": 6.336}, "sites": [["Mg", "4a", 0, 0, 0], ["Cu", "4b", 0.5, 0.5, 0.5], ["Ag", "8c", 0.25, 0.25, 0.25]], "relaxed_in": "r²SCAN", "starting_structure": "a calculated one from the Alexandria database"}, "ground_state": {"method": "r²SCAN", "program": "dft", "energy_above_hull_meV_per_atom": 79, "magnetic_order": "none"}, "notes_on_the_results": {"notes": ["On their own k-mesh, these sums have 0.29 states per eV and atom at the Fermi level."]}, "run_times": {"this_property": ["r²SCAN single point with band energies, 3 runs (4 atoms, 9×9×9 k-mesh): from 9 s (bands at 56 k-points) to 16 s (bands at 320 k-points) on 4 vCPUs (Intel Xeon), summing to 34 s.", "BoltzTraP2, band interpolation and Boltzmann transport, 2 runs (4 atoms, 3 bands): 6 s (120 irreducible k-points) and 7 s (56 irreducible k-points) on 4 vCPUs (AMD EPYC).", "Together these used 3.1 vCPU-minutes."]}}